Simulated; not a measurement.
{"series": "Core levels of the products of the adsorption of CF2 on hydroxylated HfO₂", "what_changes": "its form and face", "about": "These values are gathered from the members' own records, and the series may have further members that aren't given here. A pair of members is compared in the methods that have both. The methods disagree on it if two put it in opposite orders, each by more than any stated margin, and it's otherwise too close to tell if one is within that margin. Signs are counted likewise. A percentage is null where the mean size is within the margin. Agreement between methods doesn't show that they're right.", "quantities": [{"quantity": "F 1s binding energy from the clean face's vacuum level, in eV", "methods_and_checks": ["Plane-wave PAW DFT in VASP 6.6.1, as the difference of total energies with and without a core hole, corrected on a surface for the hole's periodic images. Each functional takes the same structure, which r²SCAN+rVV10 in our DFT code relaxed, mostly from a learned potential's proposal. Each element's binding energies are tied to one measured line, so the functionals' agreement on their size shows little, and it's their changes between members that test them. The runs have a frozen core, and on our test molecules r²SCAN's 2p shifts of Al, Si, P and S were on average 6 to 7% larger than all-electron PySCF's, by up to 0.6 eV, and some metals' were off by as large a share or more. A small shift whose initial- and final-state parts nearly cancel can be off by a larger one. A member with unlike atoms of an element gives the sort that its note names. Unless the quantity names an element, that atom can be of another element from one member to the next, as the one that binds comes first. Outside metals each face has its own zero, its vacuum level, so a change of binding energy between faces includes that of their potentials, and spectra wouldn't show it as it stands. Members can differ in their site and coverage, and their own records have the known errors."], "members": [{"member": "hydroxylated monoclinic HfO₂(-111), with 2.3 terminal OH and 2.3 bridging OH per nm²", "note": "1s of F, bonded to Hf of the surface; its sort is unchecked against measurements", "r²SCAN": 689.32, "HSE06": 689.26, "PBEsol": 689.34}, {"member": "amorphous HfO₂ with 6.7 OH per nm²", "note": "1s of F in CHF2, bonded to C, and to Hf of the surface; its sort is unchecked against measurements", "r²SCAN": 690.9, "HSE06": 690.89, "PBEsol": 690.85}], "agreement": {"margin": 0.1, "all methods": {"on_each_member's_sign": {"agree": 2, "disagree": 0}, "on_each_pair's_order": {"agree": 1, "disagree": 0}}, "HSE06 against r²SCAN": {"on_each_member's_sign": {"agree": 2, "disagree": 0}, "on_each_pair's_order": {"agree": 1, "disagree": 0}, "mean_difference": -0.035, "mean_absolute_difference_as_percent_of_the_mean_size": 0.0, "mean_absolute_difference_in_changes_between_members_as_percent_of_their_mean_size": 3.2}, "PBEsol against r²SCAN": {"on_each_member's_sign": {"agree": 2, "disagree": 0}, "on_each_pair's_order": {"agree": 1, "disagree": 0}, "mean_difference": -0.015, "mean_absolute_difference_as_percent_of_the_mean_size": 0.0, "mean_absolute_difference_in_changes_between_members_as_percent_of_their_mean_size": 4.4}}}, {"quantity": "shift from free CF2's F bonded to C, in eV", "methods_and_checks": ["Plane-wave PAW DFT in VASP 6.6.1, as the difference of total energies with and without a core hole, corrected on a surface for the hole's periodic images. Each functional takes the same structure, which r²SCAN+rVV10 in our DFT code relaxed, mostly from a learned potential's proposal. Each element's binding energies are tied to one measured line, so the functionals' agreement on their size shows little, and it's their changes between members that test them. The runs have a frozen core, and on our test molecules r²SCAN's 2p shifts of Al, Si, P and S were on average 6 to 7% larger than all-electron PySCF's, by up to 0.6 eV, and some metals' were off by as large a share or more. A small shift whose initial- and final-state parts nearly cancel can be off by a larger one. A member with unlike atoms of an element gives the sort that its note names. Unless the quantity names an element, that atom can be of another element from one member to the next, as the one that binds comes first. Outside metals each face has its own zero, its vacuum level, so a change of binding energy between faces includes that of their potentials, and spectra wouldn't show it as it stands. Members can differ in their site and coverage, and their own records have the known errors."], "members": [{"member": "hydroxylated monoclinic HfO₂(-111), with 2.3 terminal OH and 2.3 bridging OH per nm²", "note": "1s of F, bonded to Hf of the surface; counted from free CF2's F bonded to C; its sort is unchecked against measurements", "r²SCAN": -6.17, "HSE06": -6.21, "PBEsol": -6.19}, {"member": "amorphous HfO₂ with 6.7 OH per nm²", "note": "1s of F in CHF2, bonded to C, and to Hf of the surface; counted from free CF2's F bonded to C; its sort is unchecked against measurements", "r²SCAN": -4.58, "HSE06": -4.58, "PBEsol": -4.68}], "agreement": {"margin": 0.1, "all methods": {"on_each_member's_sign": {"agree": 2, "disagree": 0}, "on_each_pair's_order": {"agree": 1, "disagree": 0}}, "HSE06 against r²SCAN": {"on_each_member's_sign": {"agree": 2, "disagree": 0}, "on_each_pair's_order": {"agree": 1, "disagree": 0}, "mean_difference": -0.02, "mean_absolute_difference_as_percent_of_the_mean_size": 0.4, "mean_absolute_difference_in_changes_between_members_as_percent_of_their_mean_size": 2.5}, "PBEsol against r²SCAN": {"on_each_member's_sign": {"agree": 2, "disagree": 0}, "on_each_pair's_order": {"agree": 1, "disagree": 0}, "mean_difference": -0.06, "mean_absolute_difference_as_percent_of_the_mean_size": 1.1, "mean_absolute_difference_in_changes_between_members_as_percent_of_their_mean_size": 5.0}}}, {"quantity": "shift from the substrate's own line, of a surface atom that the species has changed, in eV", "methods_and_checks": ["Plane-wave PAW DFT in VASP 6.6.1, as the difference of total energies with and without a core hole, corrected on a surface for the hole's periodic images. Each functional takes the same structure, which r²SCAN+rVV10 in our DFT code relaxed, mostly from a learned potential's proposal. Each element's binding energies are tied to one measured line, so the functionals' agreement on their size shows little, and it's their changes between members that test them. The runs have a frozen core, and on our test molecules r²SCAN's 2p shifts of Al, Si, P and S were on average 6 to 7% larger than all-electron PySCF's, by up to 0.6 eV, and some metals' were off by as large a share or more. A small shift whose initial- and final-state parts nearly cancel can be off by a larger one. A member with unlike atoms of an element gives the sort that its note names. Unless the quantity names an element, that atom can be of another element from one member to the next, as the one that binds comes first. Outside metals each face has its own zero, its vacuum level, so a change of binding energy between faces includes that of their potentials, and spectra wouldn't show it as it stands. Members can differ in their site and coverage, and their own records have the known errors."], "members": [{"member": "hydroxylated monoclinic HfO₂(-111), with 2.3 terminal OH and 2.3 bridging OH per nm²", "note": "4f7/2 of surface Hf bonded to 6 O, and to F of the species; its sort is unchecked against measurements", "r²SCAN": 0.21, "HSE06": 0.23, "PBEsol": 0.21}, {"member": "amorphous HfO₂ with 6.7 OH per nm²", "note": "4f7/2 of surface Hf bonded to 6 O, and to F of the species; its sort is unchecked against measurements", "r²SCAN": 0.62, "HSE06": 0.67, "PBEsol": 0.58}], "agreement": {"margin": 0.1, "all methods": {"on_each_member's_sign": {"agree": 2, "disagree": 0}, "on_each_pair's_order": {"agree": 1, "disagree": 0}}, "HSE06 against r²SCAN": {"on_each_member's_sign": {"agree": 2, "disagree": 0}, "on_each_pair's_order": {"agree": 1, "disagree": 0}, "mean_difference": 0.035, "mean_absolute_difference_as_percent_of_the_mean_size": 8.4, "mean_absolute_difference_in_changes_between_members_as_percent_of_their_mean_size": 7.3}, "PBEsol against r²SCAN": {"on_each_member's_sign": {"agree": 2, "disagree": 0}, "on_each_pair's_order": {"agree": 1, "disagree": 0}, "mean_difference": -0.02, "mean_absolute_difference_as_percent_of_the_mean_size": 4.8, "mean_absolute_difference_in_changes_between_members_as_percent_of_their_mean_size": 9.8}}}]}